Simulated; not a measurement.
{"formula": "BiNiO3", "space_group": "P2_1/m", "property": "refractive index and optical absorption", "method": {"name": "r²SCAN+U by independent particles, moved to HSE06's gap, without excitons, local fields, phonons or spin–orbit coupling", "program": "dft", "known_error": "We have no test on magnets, and in our tests on 54 other crystals with direct gaps over 1.2 eV, it missed the refractive index measured below the gap by 3% on average."}, "notes": ["In a magnet one shift for all transitions is crude, and those within an ion's own shell, which colour many such crystals, are missing. If p, d or f levels of Bi form a band edge, spin–orbit coupling mixes them, which can brighten a weak or forbidden transition, though not one that parity forbids.", "The onsets share the error of HSE06's gap. In our tests on 44 magnetic insulators of 3d metals, HSE06 missed the measured gap, mostly an edge of absorption, by 0.7 eV on average, and was usually too wide.", "Coordinates of k are in the reciprocal axes of the conventional cell.", "The remaining notes are on the crystal's structure and ground state.", "In our tests on oxides of divalent Mn or Ni, the gap in r²SCAN with a U was mostly too narrow, by up to 1.8 eV.", "r²SCAN+U can choose the wrong magnetic order, or give one to a crystal that really has none."], "structure": {"cell": {"a": 5.318, "b": 7.748, "c": 5.621, "beta": 90.49}, "sites": [["Bi", "2e", 0.0173, 0.25, 0.449], ["Bi", "2e", 0.4704, 0.25, 0.9333], ["Ni", "2a", 0, 0, 0], ["Ni", "2d", 0.5, 0, 0.5], ["O", "2e", 0.6121, 0.25, 0.5728], ["O", "2e", 0.8515, 0.25, 0.0304], ["O", "4f", 0.199, 0.0685, 0.7061], ["O", "4f", 0.3207, 0.0668, 0.1816]], "relaxed_in": "r²SCAN+U (U = 2.4 eV on Ni)", "starting_structure": "a calculated one from the Materials Project"}, "values": {"refractive_index_at_long_wavelengths": 2.89, "electronic_permittivity": 8.36, "refractive_index_at_589_nm": 2.44, "refractive_index_at_589_nm_by_polarisation": {"nearly perpendicular to the bc plane": 2.26, "along b": 2.46, "at 4° from c": 2.6}, "birefringence_at_long_wavelengths": 0.165, "birefringence_at_589_nm": 0.341, "abbe_number": null, "onset_of_direct_absorption_at_1_per_μm_eV": 1.51, "onset_above_band_gap_eV": 0.02, "onset_of_direct_absorption_at_10_per_μm_eV": 1.6, "direct_absorption_at_589_nm_per_μm": 13, "efficiency_of_an_ideal_solar_cell_0.5_μm_thick_by_direct_absorption_percent": 31.5}, "ground_state": {"method": "r²SCAN+U", "program": "dft", "energy_above_hull_meV_per_atom": 33, "magnetic_order": "antiferromagnetic"}, "notes_on_the_results": {"notes": ["Every transition is moved up by 0.67 eV, which makes the least direct gap 1.51 eV, as in HSE06. That is also its band gap, to within 0.02 eV.", "The transition across r²SCAN+U's least direct gap, at a point near k = (0.47, 0.11, 0.04), is weak: its Kane energy 2|p|²/m is 0.17 eV, as a mean over polarisations. No transition at that point up to 3.0 eV higher has a mean Kane energy of 1 eV. But absorption is strong just above that gap, so the transition across the least direct gap doesn't describe the edge.", "The polarisations' onsets lie close together: their spread, from where one reaches 1 per μm to where all do, is 0.05 eV.", "Up to 9 eV, the mean ε₂, smoothed, has peaks of 11 at 1.8 eV, 5.4 at 2.4 eV and 6.8 at 6.6 eV.", "Light of 589 nm lies above the direct gap, so the index there is the real part of a complex one, which we haven't tested and which can change fast with the wavelength. The mean index doesn't rise from 656 nm to 486, where it is 2.65 and 2.64, so it has no Abbe number.", "Sunlight (AM1.5G) offers 29.3 mA/cm² above the band gap of 1.49 eV, of which a film 500 nm thick on a mirror, with no reflection at its front, absorbs 28.7. With only the radiative loss of a perfect absorber with that gap, a film's efficiency would be 31.5%."]}, "run_times": {"this_property": ["HSE06 single point with band energies (20 atoms, 45 k-points, bands at 13 k-points, spin-polarised): 1.9 min on 16 vCPUs (AMD EPYC).", "r²SCAN+U single point with independent-particle optics, 2 runs (20 atoms, 168 k-points, spin-polarised): 69 s (1 k-point for the optics, 46 empty bands) and 30 min (74 empty bands) on 16 vCPUs (AMD EPYC).", "Together these used 8.8 vCPU-hours."]}}